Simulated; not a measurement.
{"formula": "Ca2MgAs2", "space_group": "Cmc2_1", "property": "effective masses", "method": {"name": "r²SCAN+rVV10 without spin–orbit coupling or phonons, as the bare bands' conductivity masses, averaged over each edge's carriers at 300 K", "program": "The DFT code and BoltzTraP2 26.3.1", "known_error": "In our tests against HSE06 with spin–orbit coupling, r²SCAN's mean masses were 8% off for the electrons of 12 semiconductors and 13% off for the holes of nine, which were mostly too light."}, "notes": ["A carrier's mass is the harmonic mean over directions.", "The distance to the next band is the least at one k-point, among the states within 0.1 eV of the edge.", "Coordinates of k are in the reciprocal axes of the conventional cell.", "The remaining notes are on the crystal's structure and ground state.", "The gap in r²SCAN+rVV10 is typically 20 to 30% too narrow, by our tests."], "structure": {"cell": {"a": 4.284, "b": 16.198, "c": 7.205}, "sites": [["Ca", "4a", 0, 0.0345, 0], ["Ca", "4a", 0, 0.2013, 0.3364], ["Mg", "4a", 0, 0.4022, 0.157], ["As", "4a", 0, 0.1767, 0.7513], ["As", "4a", 0, 0.4383, 0.7918]], "relaxed_in": "r²SCAN+rVV10", "starting_structure": "a calculated one, made by putting other elements into a structure from the Materials Project or the Crystallography Open Database and relaxing it with the learned potential PET-OMat"}, "values": {"electron_mass_mₑ": 0.38, "electron_masses_by_direction_mₑ": {"along a": 0.17, "along c": 0.96, "along b": 1.0}, "electron_density_of_states_mass_mₑ": 0.53, "effective_density_of_conduction_states_at_300_K_per_cm3": 9.8e+18, "conduction_bottom_at": "zone-boundary point k = (0, 1, 0)", "distance_to_the_next_conduction_band_eV": 0.92, "hole_mass_mₑ": 0.83, "hole_masses_by_direction_mₑ": {"along c": 0.58, "along b": 0.86, "along a": 1.4}, "hole_density_of_states_mass_mₑ": 1.3, "effective_density_of_valence_states_at_300_K_per_cm3": 3.8e+19, "valence_top_at": "Γ", "distance_to_the_next_valence_band_eV": 0.0}, "ground_state": {"method": "r²SCAN+rVV10", "program": "dft", "energy_above_hull_meV_per_atom": 0, "magnetic_order": "none"}, "run_times": {"this_property": ["r²SCAN+rVV10 single point with band energies, 2 runs (10 atoms, 48 k-points): 12 s (bands at 1 k-point) and 23 s (bands at 51 k-points) on 4 vCPUs (AMD EPYC).", "r²SCAN+rVV10 single point with band energies, 5 runs (10 atoms, 48 k-points): from 13 s (bands at 185 k-points) to 17 s (bands at 320 k-points) on 16 vCPUs (AMD EPYC), summing to 77 s.", "BoltzTraP2, band interpolation and Boltzmann transport (10 atoms, 6 bands, 710 irreducible k-points): 21 s on 4 vCPUs (Intel Xeon).", "Together these used 24 vCPU-minutes."]}}